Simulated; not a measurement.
{"formula": "MnPaF6", "space_group": "R-3", "property": "effective masses", "method": {"name": "r²SCAN+U without spin–orbit coupling or phonons, as the bare bands' conductivity masses, averaged over each edge's carriers at 300 K", "program": "The DFT code and BoltzTraP2 26.3.1"}, "notes": ["A carrier's mass is the harmonic mean over directions.", "The distance to the next band is the least at one k-point, among the states within 0.1 eV of the edge.", "A density-of-states mass is that of one band with both spins which would hold as many carriers.", "The moments are held in their order, which a real crystal may have lost at 300 K. Another order, even of nearly the same energy, can halve or double a heavy mass.", "Values are capped at 50 mₑ. A heavier mass is only rough, and the interpolation's noise can make it far too light.", "These masses can depend strongly on the U, and with the same U two codes differed by a quarter in one of our tests. Real carriers in such a crystal may hop as small polarons, which are left out.", "In reality an actinide's 5f bands are much changed by spin–orbit coupling and by correlation, which are left out, so the figures for any edge that is made of them are only a rough guide.", "Coordinates of k are in the reciprocal axes of the conventional cell.", "The remaining notes are on the crystal's structure and ground state.", "Few compounds of Pa have been made, so a missing competing phase is likelier than usual.", "A partly filled 5f shell has several states in r²SCAN, and a calculation can end in one that is up to 0.1 eV per atom above the lowest, with another gap and another ranking of the magnetic orders.", "r²SCAN puts the filled 5f levels of protactinium too high and the empty ones too low, so the real gap may be much wider than r²SCAN's, as it was by 1.5 to 2 eV in our tests of three dioxides.", "With spin–orbit coupling a gap in r²SCAN+U is usually too narrow, so it needn't be nearer the real one than the gap without.", "r²SCAN+U can choose the wrong magnetic order, or give one to a crystal that really has none."], "caution": "Some of these results are doubtful; see the notes after them.", "values": {"electron_mass_mₑ": 8.7, "electron_masses_by_direction_mₑ": {"in the ab plane": 9.1, "along c": 8.1}, "electron_density_of_states_mass_mₑ": 6.0, "effective_density_of_conduction_states_at_300_K_per_cm3": 3.7e+20, "conduction_bottom_at": "zone-boundary point k = (0, 0, 1.5)", "distance_to_the_next_conduction_band_of_its_spin_eV": 0.06, "distance_to_the_conduction_bottom_of_the_other_spin_eV": 0.15, "hole_mass_mₑ": "over 50", "hole_masses_by_direction_mₑ": {"in the ab plane": "over 50", "along c": "over 50"}, "hole_density_of_states_mass_mₑ": 35, "effective_density_of_valence_states_at_300_K_per_cm3": 5.2e+21, "valence_top_at": "zone-boundary point k = (0, 0.5, 1)", "distance_to_the_next_valence_band_of_its_spin_eV": 2.5, "distance_to_the_valence_top_of_the_other_spin_eV": "over 3"}, "structure": {"cell": {"a": 5.943, "c": 14.955}, "sites": [["Mn", "3a", 0, 0, 0], ["Pa", "3b", 0, 0, 0.5], ["F", "18f", 0.0079, 0.438, 0.7483]], "relaxed_in": "r²SCAN+U (U = 1.7 eV on Mn)", "starting_structure": "a calculated one from the Alexandria database"}, "ground_state": {"method": "r²SCAN+U", "program": "dft", "energy_above_hull_meV_per_atom": 32, "magnetic_order": "ferromagnetic"}, "notes_on_the_results": {"notes": ["The valence band comes within 0.02 eV of its top at the zone-boundary point k = (0, 0, 1.5) too.", "Holes, whose edge lies at the zone-boundary point k = (0, 0.5, 1): 830 mₑ in the ab plane and 440 along c, with a harmonic mean of 650. Their band comes within 0.02 eV of that edge at the zone-boundary point k = (0, 0, 1.5), where the gap counts as direct. Their density-of-states mass, that of one band with both spins which would hold as many carriers as all their valleys do, is 35.1 mₑ. At the edge's own wavevector, the next band of its spin lies 2.67 eV lower. Among the states within 0.1 eV of the edge, that vertical distance falls to about 2.50 eV. The other spin's edge lies about 5.70 eV lower.", "HSE06 puts the conduction bottom at Γ, so the electrons' masses may differ from these.", "The gap of these bands, 1.75 eV, is well under HSE06's, 3.55, so their edges may be other states than the real ones, or have other shapes.", "The remaining notes are on the crystal's structure and ground state.", "The ground state's moments on protactinium are the spins alone, without the orbital moments that spin–orbit coupling brings. The real moments on protactinium, and their order, may be quite different, or they may vanish."], "on_the_method": {"known_error": "We have no test on magnets or on bands as narrow as its electrons' and holes', whose masses depend strongly on the functional and the U, and whose real carriers often hop as small polarons."}}, "run_times": {"this_property": ["r²SCAN+U single point with band energies, 4 runs (8 atoms, 320 k-points, spin-polarised): from 9 s (bands at 60 k-points) to 40 s (bands at 320 k-points) on 16 vCPUs, summing to 1.9 min.", "r²SCAN+U single point with band energies, 2 runs (8 atoms, 320 k-points, spin-polarised): 62 s (bands at 3 k-points) and 65 s (bands at 1 k-point) on 4 vCPUs (Intel Xeon).", "BoltzTraP2, band interpolation and Boltzmann transport (8 atoms, 11 bands, 326 irreducible k-points): 9 s on 4 vCPUs (Intel Xeon).", "Together these used 39 vCPU-minutes."]}}